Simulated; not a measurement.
{"material": "Ag5Pb2O6", "space_group": "P-31m (162)", "method": "Plane-wave PAW DFT in our DFT code, on a perfect, fully ordered crystal, which may really be disordered, or stable only at another pressure or temperature. The main method, r²SCAN, relaxed it at 0 K within its space group, and searched its primitive cell for a lower electronic or magnetic state. Its Fermi surface is in r²SCAN, PBEsol, LAK (the meta-GGA of Lebeda, Aschebrock and Kümmel), HSE06 and r²SCAN with spin–orbit coupling, all from that structure and any moments, with no further search. Spin–orbit coupling is left out unless it's named. The interpolated bands were cut into sheets at a row of energies, for a thermal mean at 295 K, and Chambers's formula was summed over the electrons' semiclassical orbits on them, without magnetic breakdown. Except in any section on phonons, the scattering isn't calculated. Every state is assumed to have either the same mean free path λ or the same relaxation time, whose size then cancels from the weak-field Hall coefficient.", "definitions": "The Hall tensor R is that of E = (R B) × J, and is negative for electrons. Its mean is a third of its trace. The Hall density is 1/|eR|, from that mean, and counts the carriers only for a single round pocket. ρλ is the resistivity times an equal path, and its mean is that of the mean conductivity. The Hall mobility is the size of the mean R over the mean resistivity, so in an anisotropic metal it mixes directions. It's left out where the anisotropy is extreme, or puts it above the mobility for every choice of axes. The ballistic conductance is per area of the named plane. x lies along a, y in the plane of a and b, and z at right angles to both.", "tests": "Our tests, as shares of a Hall tensor's largest component (or of 0.5e-10 m³/C, if that is more), for assumed scattering: in the main method, finer meshes and sheets moved about 4,000 metals' tensors at 0 K by a median 0.3%, about one in 100 by over 10%, and the worst by 56%. Our own sum over the triangles stands in for the orbits where the usual sheets failed, where ρλ differs over tenfold between directions, or where the tensors at 0 and 295 K lie very far apart. In PBEsol, VASP with BoltzTraP2 repeated 131 cells of up to 8 atoms within a median 2.5% for equal paths and 5% for equal times, though a tenth were over about 20% off, and the worst 73%. The finer settings moved the mean transverse magnetoresistance at 100 T nm by a median 0.3% of itself and up to 20%, where it's over 0.001%. HSE06's k-mesh is twice as coarse as the others', and neither it nor the phonons' meshes were tested.", "lab_check": "Our Hall coefficients missed their lab check, which was fixed beforehand for equal paths. In 15 nonmagnetic compounds at room temperature, two of them silicides and none an aluminide, the main method's differed from the measured ones by a median 59%, with one sign wrong, and 5 of 14 elements' signs were wrong too. For equal times the compounds' differed by 57%, with no sign wrong. With the phonons' own scattering they differed by 39%, with no sign wrong, in the 14 that gave a value. Most of the measurements are of films or were read off figures, and three doubtful ones were left out. Other studies of three of our worst misses, which we looked for only afterwards, differ from those used by up to tenfold and lie nearer to ours, so these figures may overstate our errors up to twofold.", "with_the_phonons'_scattering": "Its phonons weren't calculated, so its stability is unchecked too.", "Hall_coefficient_at_295_K_for_assumed_scattering_1e-10_m3_C": {"r²SCAN": {"equal_mean_free_paths": {"field along a": -7.11, "field along c": -12.7, "mean": -8.99}, "equal_relaxation_times": {"field along a": -6.63, "field along c": -12.8, "mean": -8.68}}, "PBEsol": {"equal_mean_free_paths": {"field along a": -7.04, "field along c": -12.8, "mean": -8.94}, "equal_relaxation_times": {"field along a": -5.17, "field along c": -13.0, "mean": -7.78}}, "LAK": {"equal_mean_free_paths": {"field along a": -7.13, "field along c": -12.7, "mean": -9.0}, "equal_relaxation_times": {"field along a": -7.28, "field along c": -12.7, "mean": -9.09}}, "HSE06": {"equal_mean_free_paths": {"field along a": -7.09, "field along c": -12.7, "mean": -8.96}, "equal_relaxation_times": {"field along a": -7.39, "field along c": -12.7, "mean": -9.14}}, "r²SCAN with spin–orbit coupling": {"equal_mean_free_paths": {"field along a": -7.12, "field along c": -12.8, "mean": -9.0}, "equal_relaxation_times": {"field along a": -6.57, "field along c": -12.8, "mean": -8.64}}}, "its_mean_for_equal_paths": {"sign": "All 5 methods with a value have it negative, though they share that assumption.", "range_across_methods_1e-10_m3_C": 0.06, "as_percent_of_their_mean_size": 0.67}, "from_that_mean": {"r²SCAN": {"sign": "as of electrons", "Hall_density_1e22_per_cm3": 0.695, "Hall_density_per_atom": 0.106, "Hall_mobility_for_each_nm_of_path_cm2_V_s": 1.8}, "PBEsol": {"sign": "as of electrons", "Hall_density_1e22_per_cm3": 0.698, "Hall_density_per_atom": 0.106, "Hall_mobility_for_each_nm_of_path_cm2_V_s": 1.79}, "LAK": {"sign": "as of electrons", "Hall_density_1e22_per_cm3": 0.694, "Hall_density_per_atom": 0.106, "Hall_mobility_for_each_nm_of_path_cm2_V_s": 1.8}, "HSE06": {"sign": "as of electrons", "Hall_density_1e22_per_cm3": 0.696, "Hall_density_per_atom": 0.106, "Hall_mobility_for_each_nm_of_path_cm2_V_s": 1.79}, "r²SCAN with spin–orbit coupling": {"sign": "as of electrons", "Hall_density_1e22_per_cm3": 0.694, "Hall_density_per_atom": 0.106, "Hall_mobility_for_each_nm_of_path_cm2_V_s": 1.81}}, "by_band_in_r²SCAN_for_equal_paths": {"about": "The bands near the Fermi level, upwards in energy, but for those with next to no part. Two that a screw axis sticks together on a face of the zone count as one.", "bands": [{"percent_of_the_conductivity": 100.0, "part_of_the_mean_Hall_coefficient_1e-10_m3_C": -8.99}]}, "magnetoresistance": {"about": "The rise of the resistivity in a field, in % and to no finer than 0.001, for equal paths. It depends only on the field times the path. A mean is over fields and currents along x, y and z. These values have no lab check.", "transverse_mean": {"r²SCAN": {"100 T nm": 0.14, "1000 T nm": 10.0}, "PBEsol": {"100 T nm": 0.13, "1000 T nm": 10.0}, "LAK": {"100 T nm": 0.14, "1000 T nm": 10.0}, "HSE06": {"100 T nm": 0.14, "1000 T nm": 10.0}, "r²SCAN with spin–orbit coupling": {"100 T nm": 0.14, "1000 T nm": 10.0}}, "longitudinal_mean": {"r²SCAN": {"100 T nm": 0.008, "1000 T nm": 0.39}, "PBEsol": {"100 T nm": 0.008, "1000 T nm": 0.41}, "LAK": {"100 T nm": 0.008, "1000 T nm": 0.37}, "HSE06": {"100 T nm": 0.008, "1000 T nm": 0.37}, "r²SCAN with spin–orbit coupling": {"100 T nm": 0.008, "1000 T nm": 0.4}}, "in_r²SCAN_at_100_T_nm": {"field along x": {"current along x": 0.012, "current along y": 0.02, "current along z": 0.38}, "field along y": {"current along x": 0.02, "current along y": 0.012, "current along z": 0.38}, "field along z": {"current along x": 0.005, "current along y": 0.005, "current along z": 0.001}}}, "Fermi_surface": {"r²SCAN": {"rho_lambda_1e-16_ohm_m2": {"along a": 41.9, "along c": 80.0, "mean": 49.8}, "mean_speed_1e5_m_s": 5.96, "ballistic_conductance_1e15_S_m2": {"(0001)": 0.124, "(10-10)": 0.17, "(11-20)": 0.169, "(10-11)": 0.145}}, "PBEsol": {"rho_lambda_1e-16_ohm_m2": {"along a": 41.8, "along c": 81.7, "mean": 49.9}, "mean_speed_1e5_m_s": 5.45, "ballistic_conductance_1e15_S_m2": {"(0001)": 0.123, "(10-10)": 0.171, "(11-20)": 0.169, "(10-11)": 0.145}}, "LAK": {"rho_lambda_1e-16_ohm_m2": {"along a": 41.9, "along c": 80.4, "mean": 49.9}, "mean_speed_1e5_m_s": 6.14, "ballistic_conductance_1e15_S_m2": {"(0001)": 0.123, "(10-10)": 0.17, "(11-20)": 0.169, "(10-11)": 0.145}}, "HSE06": {"rho_lambda_1e-16_ohm_m2": {"along a": 41.7, "along c": 83.0, "mean": 50.0}, "mean_speed_1e5_m_s": 7.27, "ballistic_conductance_1e15_S_m2": {"(0001)": 0.121, "(10-10)": 0.17, "(11-20)": 0.17, "(10-11)": 0.145}}, "r²SCAN with spin–orbit coupling": {"rho_lambda_1e-16_ohm_m2": {"along a": 42.0, "along c": 79.0, "mean": 49.8}, "mean_speed_1e5_m_s": 5.96, "ballistic_conductance_1e15_S_m2": {"(0001)": 0.125, "(10-10)": 0.17, "(11-20)": 0.169, "(10-11)": 0.145}}}, "at_0_K": {"Hall_coefficient_1e-10_m3_C": {"r²SCAN": {"equal_mean_free_paths": {"field along a": -7.1, "field along c": -12.7, "mean": -8.98}, "equal_relaxation_times": {"field along a": -6.61, "field along c": -12.8, "mean": -8.66}}, "PBEsol": {"equal_mean_free_paths": {"field along a": -7.04, "field along c": -12.7, "mean": -8.94}, "equal_relaxation_times": {"field along a": -5.15, "field along c": -13.0, "mean": -7.76}}, "LAK": {"equal_mean_free_paths": {"field along a": -7.12, "field along c": -12.7, "mean": -8.99}, "equal_relaxation_times": {"field along a": -7.26, "field along c": -12.7, "mean": -9.07}}, "HSE06": {"equal_mean_free_paths": {"field along a": -7.08, "field along c": -12.7, "mean": -8.96}, "equal_relaxation_times": {"field along a": -7.38, "field along c": -12.6, "mean": -9.13}}, "r²SCAN with spin–orbit coupling": {"equal_mean_free_paths": {"field along a": -7.12, "field along c": -12.7, "mean": -8.99}, "equal_relaxation_times": {"field along a": -6.55, "field along c": -12.8, "mean": -8.63}}}, "largest_change_of_a_component_with_finer_meshes_and_sheets_in_r²SCAN": {"equal_mean_free_paths": {"1e-10_m3_C": 0.021, "percent_of_the_largest_component": 0.2}, "equal_relaxation_times": {"1e-10_m3_C": 0.022, "percent_of_the_largest_component": 0.2}}}, "copper_calculated_likewise": {"Hall_coefficient_at_295_K_1e-10_m3_C": {"with_the_phonons'_scattering": {"r²SCAN": -0.399, "PBEsol": -0.389, "RPBE": -0.477}, "equal_mean_free_paths": {"r²SCAN": -0.357, "PBEsol": -0.358, "LAK": -0.35, "HSE06": -0.375}, "equal_relaxation_times": {"r²SCAN": -0.452, "PBEsol": -0.453, "LAK": -0.444, "HSE06": -0.472}}, "transverse_magnetoresistance_at_100_T_nm_percent": {"r²SCAN": 0.027, "PBEsol": 0.027, "LAK": 0.027, "HSE06": 0.028}}, "structure_in_r²SCAN": {"conventional_cell": {"lengths_A": [5.9483, 5.9483, 6.4645], "angles_deg": [90.0, 90.0, 120.0]}, "primitive_vectors_A": [[5.9483, 0.0, 0.0], [-2.9742, 5.1514, 0.0], [0.0, 0.0, 6.4645]], "fractional_sites": [["Ag", 0.0, 0.0, 0.2257], ["Ag", 0.0, 0.0, 0.7743], ["Ag", 0.5, 0.0, 0.0], ["Ag", 0.0, 0.5, 0.0], ["Ag", 0.5, 0.5, 0.0], ["Pb", 0.3333, 0.6667, 0.5], ["Pb", 0.6667, 0.3333, 0.5], ["O", 0.3782, 0.0, 0.3085], ["O", 0.0, 0.3782, 0.3085], ["O", 0.6218, 0.6218, 0.3085], ["O", 0.0, 0.6218, 0.6915], ["O", 0.6218, 0.0, 0.6915], ["O", 0.3782, 0.3782, 0.6915]]}, "run_times": ["r²SCAN relaxation of the crystal, with a search for lower electronic states, in our DFT code (13 atoms): 321 s on 32 vCPUs (Intel Xeon).", "r²SCAN Fermi sheets at 295 K, with their orbits in a magnetic field, in our DFT code (13 atoms): 55 s on 16 vCPUs (Intel Xeon).", "r²SCAN Fermi sheets at 0 K, with their orbits in a magnetic field, in our DFT code, 2 runs (13 atoms): 30 to 94 s each on 16 vCPUs (AMD EPYC, Intel Xeon).", "PBEsol Fermi sheets at 295 K, with their orbits in a magnetic field, in our DFT code (13 atoms): 44 s on 16 vCPUs (Intel Xeon).", "PBEsol Fermi sheets at 0 K, with their orbits in a magnetic field, in our DFT code (13 atoms): 37 s on 16 vCPUs (Intel Xeon).", "LAK Fermi sheets at 295 K, with their orbits in a magnetic field, in our DFT code (13 atoms): 69 s on 16 vCPUs (Intel Xeon).", "LAK Fermi sheets at 0 K, with their orbits in a magnetic field, in our DFT code (13 atoms): 43 s on 16 vCPUs (Intel Xeon).", "HSE06 Fermi sheets at 295 K, with their orbits in a magnetic field, in our DFT code (13 atoms): 201 s on 16 vCPUs (AMD EPYC).", "HSE06 Fermi sheets at 0 K, with their orbits in a magnetic field, in our DFT code (13 atoms): 535 s on 16 vCPUs (Intel Xeon).", "r²SCAN with spin–orbit coupling Fermi sheets at 295 K, with their orbits in a magnetic field, in our DFT code (13 atoms): 223 s on 16 vCPUs (Intel Xeon).", "r²SCAN with spin–orbit coupling Fermi sheets at 0 K, with their orbits in a magnetic field, in our DFT code (13 atoms): 618 s on 16 vCPUs (Intel Xeon)."]}